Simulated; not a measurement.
{"formula": "LaCo2P2", "space_group": "P4/nmm", "property": "electric field gradients and quadrupole couplings", "method": {"name": "r²SCAN", "program": "dft", "known_error": "In our tests on 74 crystals, none a known magnet or with a U, 83 quadrupole couplings lay typically 10% from the measured ones, but small ones can be far off, and in four salts with nearly degenerate d orbitals Fe's Mössbauer splittings were mostly 1.6 to 3 times too large."}, "notes": ["The gradients are for atoms at rest. Vzz is the tensor's principal value of largest size. A coupling is the size of eQVzz/h, for the isotope's tabulated quadrupole moment Q (Stone, IAEA, INDC(NDS)-0833, 2021). A site's number counts its element's sites in the structure's order.", "The gradients are those of the magnetic state, whose order, uneven filling of the orbitals or slight distortion can give a site a gradient or an asymmetry that the structure's symmetry forbids. Where it makes a site's atoms differ, the largest is given. An NQR line leaves out the hyperfine field of that order, which would split it.", "The remaining notes are on the crystal's structure and ground state.", "r²SCAN puts the magnetic metals Cr, Fe and Co too low in energy beside many of their compounds, so one that has been made can seem unstable, most of all where that element is among its competing phases.", "r²SCAN can give a metal moments that are too large, or that the real one lacks, and can choose the wrong order."], "caution": "Some of these results are doubtful; see the notes after them.", "structure": {"origin_choice": 2, "cell": {"a": 4.042, "c": 9.222}, "sites": [["La", "2c", 0.25, 0.25, 0.2551], ["Co", "2a", 0.75, 0.25, 0], ["Co", "2c", 0.25, 0.25, 0.608], ["P", "2b", 0.75, 0.25, 0.5], ["P", "2c", 0.25, 0.25, 0.8742]], "relaxed_in": "r²SCAN", "starting_structure": "a calculated one from the Alexandria database"}, "values": {"sites": {"La": {"Vzz_1e21_V_per_m2": -0.51, "asymmetry": 0.0, "isotope": "139La", "quadrupole_coupling_size_MHz": 2.54, "highest_NQR_line_MHz": 0.544}, "Co1": {"Vzz_1e21_V_per_m2": -3.74, "asymmetry": 0.0, "Vzz_axis": "along c", "isotope": "59Co", "quadrupole_coupling_size_MHz": 38.0, "highest_NQR_line_MHz": 8.14}, "Co2": {"Vzz_1e21_V_per_m2": -2.57, "asymmetry": 0.0, "Vzz_axis": "along c (towards a neighbouring P)", "isotope": "59Co", "quadrupole_coupling_size_MHz": 26.1, "highest_NQR_line_MHz": 5.59}, "P1": {"Vzz_1e21_V_per_m2": -4.72, "asymmetry": 0.0}, "P2": {"Vzz_1e21_V_per_m2": 1.16, "asymmetry": 0.0}}}, "ground_state": {"method": "r²SCAN", "program": "dft", "energy_above_hull_meV_per_atom": 72, "magnetic_order": "ferromagnetic", "kind_of_order_is_decided_in_this_method": false}, "notes_on_the_results": {"notes": ["By Löwdin's projections, Co1's d orbitals hold 7.94 electrons, and dxy + dx²−y² − (dxz + dyz)/2 − dz² is −0.21, with z along the axis of Vzz; Co2's d orbitals hold 7.99 electrons, and dxy + dx²−y² − (dxz + dyz)/2 − dz² is −0.17, with z along the axis of Vzz. These counts move charge from anions to cations, so they compare only between sites with like neighbours, and to about 0.03 electron. A positive imbalance makes Vzz more positive, but uneven p orbitals, which aren't counted, often outweigh it.", "At La, P1 and P2, a coarser mesh of k-points may change the gradient by up to a quarter, or by 0.04 × 10²¹ V/m² where it is small.", "The remaining notes are on the crystal's structure and ground state.", "The crystal lies 72 meV per atom above another structure of this formula, one from the Materials Project in space group I4/mmm.", "The magnetic order is undecided, since the lowest states are too close to rank with confidence."]}, "run_times": {"this_property": ["r²SCAN single point with electric field gradients, 2 runs (10 atoms, spin-polarised): 41 s (1,210 k-points) and 70 s (2,700 k-points) on 16 vCPUs (AMD EPYC).", "r²SCAN single point (10 atoms, 576 k-points, spin-polarised): 71 s on 4 vCPUs (AMD EPYC).", "Together these used 34 vCPU-minutes."]}}